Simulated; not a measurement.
{"formula": "Bi3SbTe2", "space_group": "C2/c", "property": "relaxed structure and formation energy", "method": {"name": "r²SCAN+rVV10", "program": "dft", "known_error": "On compounds with a large volume per atom in our tests, it missed measured formation enthalpies by 0.06 eV per atom and volumes by 1.7% on average. Its competing phases and elements may have used any of our builds. Put on one zero, their energies agreed within 0.13 meV per atom in nine of ten, but about one magnetic run in fifty ended in another state."}, "notes": ["A learned potential took the relaxation's first steps, and DFT finished it. No distortion of lower symmetry was looked for, except any that an order of spins or orbitals brings, so the crystal may be unstable against one.", "The hull is built from a list of measured and predicted phases of these elements, in the same method. Most of those were relaxed by a learned potential and then loosely by DFT, which in a few left the potential's cell as it was.", "Without spin–orbit coupling, which lowers free atoms of Tl, Pb, Bi and Po, the cohesive energy is too high.", "The states at the Fermi level are averaged over about 0.1 eV.", "A label such as Bi1 counts that element's sites, in the structure's order.", "The formation energy is relative to rhombohedral Bi, rhombohedral Sb and trigonal Te.", "Our list of phases has no other structure of this formula, so none was compared."], "caution": "Some of these results are doubtful; see the notes after them.", "structure": {"cell": {"a": 7.923, "b": 12.921, "c": 8.004, "beta": 107.28}, "sites": [["Bi", "4c", 0.25, 0.25, 0], ["Bi", "8f", 0.2367, 0.0788, 0.4951], ["Sb", "4e", 0, 0.916, 0.25], ["Te", "4e", 0, 0.2476, 0.25], ["Te", "4e", 0, 0.5838, 0.25]], "relaxed_in": "r²SCAN+rVV10", "before_relaxation": {"source": "a calculated one from the Alexandria database", "space_group": "C2/c", "cell": {"a": 8.092, "b": 14.09, "c": 7.597, "beta": 111.29}, "sites": [["Bi", "4c", 0.25, 0.25, 0], ["Bi", "8f", 0.2398, 0.0794, 0.4986], ["Sb", "4e", 0, 0.9164, 0.25], ["Te", "4e", 0, 0.2483, 0.25], ["Te", "4e", 0, 0.5838, 0.25]]}}, "values": {"formation_energy_eV_per_atom": -0.054, "energy_above_hull_meV_per_atom": null, "cohesive_energy_eV_per_atom": 2.63, "band_gap_eV": 0.0, "states_at_fermi_level_per_eV_per_atom": 0.64, "unenhanced_sommerfeld_coefficient_mJ_per_K2_per_mol_of_atoms": 1.52, "density_g_per_cm3": 8.52, "volume_Å3_per_atom": 32.6, "magnetic_order": "none", "formation_energy_with_spin_orbit_eV_per_atom": -0.063, "band_gap_with_spin_orbit_eV": 0.0, "states_at_fermi_level_with_spin_orbit_per_eV_per_atom": 0.55, "dimensions_of_bonding": 3, "is_polar": false, "nearest_neighbours_Å": {"Bi–Sb": 3.1, "Bi–Te": 3.15}, "neighbours": {"Bi1": "2 Sb at 3.19 Å and 4 Te (2 at 3.19 and 2 at 3.21 Å)", "Bi2": "2 Sb at 3.10 and 3.16 Å and 4 Te at 3.15 to 3.32 Å", "Sb": "6 Bi (2 at 3.10, 2 at 3.16 and 2 at 3.19 Å) [octahedron, angles 85 to 95°]", "Te1": "6 Bi (2 at 3.15, 2 at 3.21 and 2 at 3.32 Å) [TeBi₆ octahedron, angles 86 to 95°]", "Te2": "6 Bi (2 at 3.19, 2 at 3.23 and 2 at 3.26 Å) [TeBi₆ octahedron, angles 83 to 99°]"}, "lowest_mixture_of_other_formulas": null, "energy_above_that_mixture_meV_per_atom": null}, "notes_on_the_results": {"notes": ["The values with spin–orbit coupling rest on a further run, with no atom moved. All the others leave it out. The coupling's change in the states at the Fermi level is only rough, above all near a band's edge, since its tetrahedra aren't corrected for the bands' curvature.", "In a separate calculation of its elastic constants at 0 K, a strain lowered the structure's energy, so it came out mechanically unstable. These values are for it undistorted.", "Through its 4 Te, Bi1 shares edges with 4 Bi, and corners with 12 Bi (Bi–Te–Bi 83 to 179°). Through its 4 Te, Bi2 shares edges with 5 Bi, and corners with 10 Bi (Bi–Te–Bi 83 to 178°). That count leaves out Sb.", "No lower state came from starting with parallel or opposed spins."]}, "run_times": {"relaxation_and_ground_state": ["The learned potential PET-MAD, first guess at the structure, which DFT may not use (12 atoms): 10 s on 4 vCPUs (Intel Xeon).", "r²SCAN+rVV10 single point, 7 runs (12 atoms): from 17 s (3×3×3 k-mesh, spin-polarised) to 2.0 min (100 k-points, spin-polarised, light settings) on 4 vCPUs, summing to 6.0 min.", "r²SCAN+rVV10 single point, 2 runs (12 atoms, 100 k-points, spin-polarised, light settings): 3 to 4 s each on one H100 GPU.", "r²SCAN+rVV10 single point, 3 runs (spin-polarised, light settings): from 9 s (12 atoms, 100 k-points) to 29 s (24 atoms, 48 k-points) on 16 vCPUs (AMD EPYC), summing to 56 s.", "r²SCAN+rVV10 relaxation, 3 runs (12 atoms): from 4 s (96 k-points, 6 steps) to 5 s (96 k-points, 10 steps) on one H100 GPU, summing to 15 s.", "r²SCAN+rVV10 single point with band energies (12 atoms, 135 k-points, bands at 193 k-points): 1.9 min on 4 vCPUs (Intel Xeon Platinum 8488C).", "r²SCAN+rVV10 single point with density of states (12 atoms, 63 k-points, 504-point k-mesh for the density of states): 3 s on one H100 GPU.", "r²SCAN+rVV10+SOC single point with density of states (12 atoms, 63 k-points, 504-point k-mesh for the density of states): 76 s on 16 vCPUs (Intel Xeon).", "Together these used 67 vCPU-minutes and 25 s of an H100."]}}